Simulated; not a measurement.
{"formula": "CaMoO4", "space_group": "I4_1/a", "property": "the volume at which its energy is least, and the bulk modulus", "method": {"name": "AFQMC on the volume, starting from the crystal as relaxed in r²SCAN", "program": "Our DFT code; VASP 6.6.1", "by_quantity": ["bulk modulus: AFQMC, under hydrostatic pressure; in a supercell of 12 atoms, carried to the infinite crystal by the RPA", "volume: AFQMC; in a supercell of 12 atoms, carried to the infinite crystal by the RPA"], "in_general": "Auxiliary-field quantum Monte Carlo (AFQMC), without a constraint, in a supercell of up to 168 electrons, carried to the infinite crystal by Hartree–Fock and the random-phase approximation (RPA). It takes three volumes, without vibrations. For twelve simple crystals its volumes lay 0.9% above the measurements in Goldzak et al. (2022) on average, and r²SCAN's 1.2%. Its bulk moduli missed by 2% (at most 8%), and r²SCAN's by 3%. Our DFT code does the random walk, with harder atomic datasets than a ground state's, at their own cutoff. VASP gives Hartree–Fock and the RPA. Our own scripts choose the supercells, extrapolate in the basis and the k-mesh, and add the parts.", "caveats": ["Our DFT code calculated the energy by auxiliary-field quantum Monte Carlo (AFQMC) at 11.72, 12.95 and 14.31 Å³ per atom, in a supercell of 12 atoms at one k-point, with a basis made from PBEsol's orbitals. VASP carried it to the infinite crystal by the random-phase approximation (RPA) on Hartree–Fock orbitals. The cell's shape changes as it does under a slight pressure in r²SCAN. At each volume, r²SCAN relaxed the atoms.", "The errors are judged from the walk's noise, and from our tests on other crystals against measurements and in larger supercells."]}, "notes": ["Our DFT code calculated the energy by auxiliary-field quantum Monte Carlo (AFQMC) at 11.72, 12.95 and 14.31 Å³ per atom, in a supercell of 12 atoms at one k-point, with a basis made from PBEsol's orbitals. VASP carried it to the infinite crystal by the random-phase approximation (RPA) on Hartree–Fock orbitals. The cell's shape changes as it does under a slight pressure in r²SCAN. At each volume, r²SCAN relaxed the atoms.", "The errors are judged from the walk's noise, and from our tests on other crystals against measurements and in larger supercells. The curve's shape is r²SCAN's: the volume takes only its slope from AFQMC, and the bulk modulus its curvature too."], "values": {"volume_by_AFQMC_in_Å³_per_atom": 12.94, "correction_by_AFQMC_to_the_volume_in_%": -0.1, "bulk_modulus_by_AFQMC_in_GPa": 91}, "structure": {"origin_choice": 2, "cell": {"a": 5.226, "c": 11.383}, "sites": [["Ca", "4a", 0, 0.25, 0.125], ["Mo", "4b", 0, 0.25, 0.625], ["O", "16f", 0.1506, 0.0075, 0.7097]], "relaxed_in": "r²SCAN", "starting_structure": "a measured one from the Crystallography Open Database"}, "notes_on_the_results": {"notes": ["Volume by AFQMC: 12.94 ± 0.15 Å³ per atom, with the atoms at rest, which is 0.1% smaller than r²SCAN's 12.95. The difference is no more than the error, so it doesn't settle which volume is the larger.", "Bulk modulus by AFQMC: 91 ± 9 GPa, at that volume. On the same path r²SCAN gives 83 GPa, at its own volume.", "From the smallest volume to the largest, AFQMC's energy changes by −5 meV per atom, and r²SCAN's by −7. Of AFQMC's, Hartree–Fock gives −66, the RPA's correlation 70 and the walk −9.", "Found in the same way, and set against r²SCAN's, the volume with Hartree–Fock alone is about 5% larger, and with the RPA on Hartree–Fock orbitals it is about 1% smaller."], "on_the_method": {"uncertainty_of_the_calculation": {"bulk modulus": "9.0 GPa", "volume": "0.15 Å³ per atom"}}}, "run_times": {"this_calculation": ["Our DFT code, PBEsol ground state (12 atoms, 3×3×3 k-mesh): 3 s on 4 vCPUs (Intel Xeon).", "Our DFT code, r²SCAN relaxation in a fixed cell, 5 runs (12 atoms, 245 k-points): from 7 s (2 steps) to 29 s (5 steps) on 16 vCPUs (Intel Xeon), summing to 70 s.", "Our DFT code, free-projection AFQMC energy with its PBEsol orbitals, 3 runs (12 atoms, 1 k-point, 76 correlated electrons, 247 orbitals): from 14 min (statistical error of 1.9 meV per atom) to 33 min (statistical error of 1.2 meV per atom) on 32 vCPUs (Intel Xeon), summing to 66 min."]}}